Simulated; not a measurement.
{"formula": "Na2Lu2B2TeO10", "space_group": "P2_1/c", "property": "Bader charges", "method": {"name": "r²SCAN, with Bader's analysis of the density", "program": "our DFT code", "known_error": "In our tests on over 100 crystals, our DFT code's and VASP's mean charges of an element differed by 0.01 e in the median, and by about 0.3 e at most, in perchlorates, where our DFT code's match a calculation with all the electrons."}, "notes": ["Sites are numbered by element in the order of the structure's list, and are given only where an element's atoms differ by 0.05 e or more.", "A Bader charge is not an oxidation state: in a salt it's usually smaller, and in an alloy it also counts how the atoms share the space.", "Our own script averages the atoms' charges, and gives any maximum of the density on a bond between two like atoms of a non-metal or metalloid to those atoms.", "The values leave out spin–orbit coupling.", "The remaining notes are on the crystal's structure and ground state.", "The gap in r²SCAN is typically 20 to 30% too narrow, by our tests."], "values": {"mean_charges_e": {"Na": 0.89, "Lu": 2.27, "B": 2.41, "Te": 3.43, "O": -1.46}, "charges_of_unlike_sites_e": {"O1": -1.33, "O2": -1.32, "O3": -1.59, "O4": -1.47, "O5": -1.58}, "mean_basin_volumes_Å3": {"Na": 8.6, "Lu": 11.8, "B": 1.5, "Te": 8.4, "O": 14.6}}, "structure": {"cell": {"a": 6.245, "b": 9.818, "c": 6.652, "beta": 103.54}, "sites": [["Na", "4e", 0.4158, 0.1109, 0.8307], ["Lu", "4e", 0.1265, 0.6663, 0.0225], ["B", "4e", 0.3378, 0.1, 0.3727], ["Te", "2a", 0, 0, 0], ["O", "4e", 0.0041, 0.1519, 0.8211], ["O", "4e", 0.1628, 0.6166, 0.3623], ["O", "4e", 0.1964, 0.0612, 0.4911], ["O", "4e", 0.2919, 0.063, 0.1616], ["O", "4e", 0.4774, 0.6718, 0.0516]], "relaxed_in": "r²SCAN", "starting_structure": "a measured one from the Crystallography Open Database"}, "ground_state": {"method": "r²SCAN", "program": "our DFT code", "energy_above_hull_meV_per_atom": 0, "magnetic_order": "none"}, "run_times": {"this_property": ["Our DFT code, r²SCAN single point with Bader charges (34 atoms, 100 k-points): 21 s on 16 vCPUs (AMD EPYC)."]}}